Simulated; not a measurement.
{"material": "amorphous SiO₂/largely crystalline HfO₂ with an oxide layer of Ge, at 10.9×10¹⁴ cations/cm²", "family": "thinner and thicker dipole layers between amorphous silica and largely crystalline hafnia", "design": {"dopant": "Ge", "codopant": null, "share": 50, "cations": 12}, "added_cations_1e14_per_cm2": {"Ge": 10.88}, "method": "Learned potentials made this structure. NEP89 quenched the two films, and PET-MAD relaxed them, and then, with every mass set to 25 u, melted the middle of the stack at 5000 K, held it at 3200 K for 4.5 ps, cooled it to 1400 K in 9 ps and then to 100 K, and relaxed it. r²SCAN at 500 eV (PAW, Γ point, dipole correction) then relaxed it for up to 12 steps, towards 0.12 eV/Å. Atoms tagged 0 stayed where the potentials put them, and those tagged 2 moved as one body. The undoped stacks' and crystalline oxides' values were calculated beforehand in the DFT code, with the same PAW files. A threshold shift is the vacuum step of a blank, which is the same stack with a layer of HfO₂, less this stack's. The blank's layer has as many cations as this one. What HSE06 adds to the blank is taken from a blank with eight. No cell was tested for whether bonds still join the silica to the hafnia.", "check_against_measurements": "At this dose the method failed its check. With La, Al and Y, mean shifts from the blank were 0.37 V off, where predicting no shift gives 0.29, though the three came out in the measured order. From the stack with no layer, which wasn't the check's zero, they were 0.20 V off. The measured values were interpolated or scaled from other doses, and the other elements and quantities are unchecked at this one. No measured shift was compared for Ge.", "limits": "There is no silicon channel, gate metal or fixed charge, and the layer was put at the interface by hand. The potentials have no explicit long-range electrostatics. PET-MAD's energies favour large dipoles more than r²SCAN's do, so it probably exaggerates differences between layers. The slab's free faces can set its gap. The melt's height is fixed by an assumed volume for each oxide, which the added thickness mostly repeats.", "note": "This is one small glass. Its step scatters from glass to glass by 0.6 to 1.2 V, depending on the layer, so only the mean of many is a prediction. A state's shares are as the DFT code divides it among the atoms, and another division would give other shares.", "zero_of_the_shifts": "The blank only adds HfO₂ to HfO₂, which should shift nothing, yet its vacuum step lies 0.41 ± 0.05 V from that of the stack with no layer, for an unknown cause. So the zero of these shifts is unsure by about that much, and those from the blank were mostly more negative than the measured ones. This layer's mean shift is negative from the blank and positive from the stack with no layer, so the calculation doesn't show which way it moves a threshold.", "threshold_shift_of_all_cells_V": {"mean": -0.323, "standard_error": 0.074, "cells": 127, "mean_from_the_stack_with_no_layer": 0.088}, "r2SCAN": {"vacuum_step_hafnia_less_silica_eV": -1.994, "slab_gap_eV": 3.953, "highest_filled_state_shares": {"O": 0.96, "Si": 0.0, "Hf": 0.04, "Ge": 0.0}, "lowest_empty_state_shares": {"O": 0.6, "Si": 0.01, "Hf": 0.06, "Ge": 0.33}, "threshold_shift_V": 0.641, "largest_force_left_eV_per_angstrom": 0.109, "dopants": {"Ge": {"effective_coordination_number": 4.07, "oxygen_bond_angstrom": 1.76, "share_of_its_oxygens_on_Si": 0.26, "share_of_its_oxygens_on_Hf": 0.56}}, "Si_O_Si_bridges": 43, "oxygens_on_one_Si": 10, "O_O_bonds": 0}, "structure_from_the_learned_potentials": {"cell_angstrom": [10.5, 10.5, 31.0], "elements": "O O O O Si Si O Si Si Si Si O O Si O O O O Si O O O Si O O O Si Si O Si Si Si Si O O O O Si O O O Si O Si O O O O Si O O O O O O Si Si O Si O O O O O Si O O O O Si O O Hf O O O O O O O O O O O O O O Hf O Hf O Hf O O Hf O O O O O Hf Hf O Hf O O O O O Hf O Hf Hf Hf O Hf O Hf O Hf O O O O O O Hf Hf Hf O Hf O O O Hf Hf Hf O O O O Hf Hf O O O Ge O Ge Ge O Ge Ge Ge O O O O O O Ge O O Ge Ge Ge O Ge O O Ge O O O O O O O O O", "tags": "111001101011111101001001001001000101011101111011100000110100111010100101112111121122211222112212121121212222222112221212121211122212112121121112111111111111111111111111111111111111", "positions_angstrom": [[1.589, 3.307, 10.95], [8.378, 7.331, 12.554], [10.169, 3.802, 12.579], [1.158, 9.436, 7.545], [10.282, 9.322, 8.352], [6.248, 8.087, 14.665], [3.515, 4.799, 12.412], [3.871, 9.848, 6.86], [0.802, 2.67, 12.223], [7.702, 5.45, 6.811], [3.61, 0.294, 9.71], [3.87, 6.904, 10.938], [1.406, 5.899, 11.191], [8.872, 8.575, 13.494], [5.179, 8.916, 15.598], [0.174, 1.252, 11.708], [6.388, 6.367, 6.612], [1.361, 9.461, 12.227], [8.786, 3.986, 9.204], [4.925, 8.612, 6.69], [10.237, 4.579, 9.537], [4.45, 1.598, 9.181], [5.206, 7.167, 7.373], [8.671, 9.957, 12.637], [5.641, 7.363, 8.938], [8.546, 9.056, 5.772], [6.915, 7.563, 11.9], [4.771, 2.083, 7.668], [7.656, 3.997, 6.077], [1.214, 4.676, 10.154], [1.164, 9.407, 5.934], [3.706, 4.853, 8.268], [9.131, 0.048, 6.175], [4.828, 4.918, 9.449], [3.899, 6.18, 7.332], [5.862, 3.378, 11.816], [9.299, 10.493, 7.804], [7.215, 2.565, 11.465], [5.854, 7.866, 13.115], [6.983, 8.922, 11.0], [9.624, 7.906, 7.891], [0.875, 10.44, 11.03], [3.791, 9.903, 13.53], [7.32, 10.319, 11.773], [4.378, 10.066, 10.93], [0.422, 7.996, 5.526], [2.1, 0.577, 10.191], [6.44, 6.264, 11.105], [5.168, 6.359, 10.121], [3.931, 3.467, 7.436], [6.352, 2.299, 7.536], [4.395, 0.877, 6.625], [0.125, 0.099, 5.468], [2.744, 9.601, 5.675], [6.111, 0.21, 12.805], [2.807, 6.198, 11.962], [9.46, 7.758, 6.255], [10.371, 8.241, 13.938], [7.792, 2.586, 6.882], [8.871, 6.288, 6.035], [6.157, 6.646, 15.402], [7.306, 1.088, 10.75], [7.782, 8.652, 14.728], [8.246, 1.367, 5.892], [4.533, 0.238, 12.402], [8.867, 2.793, 8.093], [1.667, 2.43, 13.568], [2.251, 5.004, 8.967], [7.91, 5.144, 8.417], [1.448, 8.496, 13.539], [3.472, 9.816, 8.448], [10.482, 9.578, 9.951], [2.604, 0.92, 17.747], [5.733, 5.871, 21.219], [1.544, 9.5, 25.529], [3.605, 7.823, 19.554], [0.858, 7.194, 20.329], [2.107, 4.709, 18.09], [6.079, 7.974, 19.908], [6.787, 6.002, 25.532], [3.155, 9.339, 21.839], [9.246, 6.083, 18.751], [1.859, 7.75, 23.712], [9.602, 9.505, 25.48], [9.598, 6.009, 25.487], [7.285, 4.373, 19.417], [3.685, 2.497, 21.743], [5.639, 0.752, 25.101], [4.389, 4.259, 23.519], [8.231, 6.006, 24.01], [1.039, 9.761, 18.446], [4.663, 7.653, 21.428], [4.389, 0.752, 23.514], [7.114, 4.254, 23.716], [4.767, 8.051, 17.842], [7.113, 0.754, 23.716], [3.289, 6.169, 21.895], [4.345, 6.012, 25.477], [8.508, 6.264, 21.727], [4.64, 4.168, 19.268], [5.643, 4.254, 25.104], [4.321, 0.6, 21.373], [7.113, 7.754, 23.719], [7.411, 6.385, 20.022], [1.862, 0.752, 23.712], [9.641, 0.754, 23.526], [9.601, 2.504, 25.481], [6.788, 9.504, 25.532], [1.859, 4.256, 23.706], [2.977, 9.502, 23.996], [4.346, 9.505, 25.469], [9.855, 0.728, 21.514], [2.039, 9.034, 20.073], [0.396, 0.752, 25.107], [9.64, 4.256, 23.527], [5.638, 7.753, 25.105], [10.224, 3.925, 20.128], [0.397, 4.253, 25.108], [9.938, 0.655, 16.701], [0.394, 7.751, 25.11], [8.516, 8.19, 19.904], [1.543, 5.999, 25.53], [8.466, 9.609, 21.913], [1.544, 2.506, 25.523], [7.212, 2.011, 18.037], [0.907, 1.932, 21.735], [8.494, 2.796, 19.376], [2.979, 6.004, 23.999], [8.229, 9.504, 24.008], [4.346, 2.504, 25.468], [0.718, 5.483, 19.251], [6.787, 2.503, 25.528], [5.952, 1.057, 20.201], [9.023, 0.372, 19.435], [8.231, 2.503, 24.007], [9.754, 7.874, 21.446], [2.978, 2.505, 23.994], [0.498, 9.543, 21.285], [8.472, 2.148, 21.336], [9.641, 7.751, 23.526], [3.642, 6.74, 16.864], [4.128, 4.451, 21.22], [7.085, 9.672, 20.279], [4.388, 7.752, 23.516], [6.166, 6.366, 18.152], [8.037, 3.581, 10.542], [10.262, 2.369, 16.555], [9.564, 2.81, 15.075], [3.533, 9.786, 15.286], [4.38, 3.308, 12.72], [1.315, 1.904, 19.01], [1.223, 2.93, 20.388], [9.861, 10.067, 18.039], [7.27, 5.346, 15.586], [9.129, 8.652, 17.305], [1.996, 8.956, 15.004], [2.209, 4.667, 15.24], [0.799, 6.644, 17.269], [5.692, 9.542, 21.729], [8.836, 6.04, 15.985], [5.918, 4.612, 18.208], [3.467, 9.57, 17.201], [2.143, 4.398, 20.57], [8.86, 3.476, 13.674], [9.552, 6.965, 17.244], [5.81, 1.088, 18.383], [7.65, 4.678, 14.032], [2.585, 2.83, 15.008], [9.606, 3.334, 17.789], [6.446, 4.158, 16.598], [2.305, 5.655, 16.653], [3.118, 0.999, 15.645], [3.231, 0.186, 19.704], [4.269, 3.138, 14.47], [6.123, 9.844, 18.276], [1.531, 2.455, 16.485], [3.877, 1.714, 12.178], [7.951, 2.254, 12.873], [2.349, 7.189, 13.158], [4.361, 1.822, 17.858]]}, "structure_after_r2SCAN": {"cell_angstrom": [10.5, 10.5, 31.0], "elements": "O O O O Si Si O Si Si Si Si O O Si O O O O Si O O O Si O O O Si Si O Si Si Si Si O O O O Si O O O Si O Si O O O O Si O O O O O O Si Si O Si O O O O O Si O O O O Si O O Hf O O O O O O O O O O O O O O Hf O Hf O Hf O O Hf O O O O O Hf Hf O Hf O O O O O Hf O Hf Hf Hf O Hf O Hf O Hf O O O O O O Hf Hf Hf O Hf O O O Hf Hf Hf O O O O Hf Hf O O O Ge O Ge Ge O Ge Ge Ge O O O O O O Ge O O Ge Ge Ge O Ge O O Ge O O O O O O O O O", "tags": "111001101011111101001001001001000101011101111011100000110100111010100101112111121122211222112212121121212222222112221212121211122212112121121112111111111111111111111111111111111111", "positions_angstrom": [[1.583, 3.313, 10.988], [8.469, 7.308, 12.569], [10.232, 3.768, 12.721], [1.158, 9.436, 7.545], [10.282, 9.322, 8.352], [6.389, 8.052, 14.74], [3.541, 4.774, 12.44], [3.871, 9.848, 6.86], [0.854, 2.651, 12.284], [7.702, 5.45, 6.811], [3.633, 0.286, 9.713], [3.925, 6.886, 10.972], [1.447, 5.893, 11.21], [8.975, 8.553, 13.506], [5.303, 8.928, 15.6], [0.226, 1.235, 11.768], [6.388, 6.367, 6.612], [1.417, 9.439, 12.23], [8.786, 3.986, 9.204], [4.925, 8.612, 6.69], [10.244, 4.578, 9.55], [4.45, 1.598, 9.181], [5.206, 7.167, 7.373], [8.735, 9.94, 12.667], [5.641, 7.363, 8.938], [8.546, 9.056, 5.772], [6.986, 7.507, 11.946], [4.771, 2.083, 7.668], [7.656, 3.997, 6.077], [1.223, 4.674, 10.167], [1.164, 9.407, 5.934], [3.706, 4.853, 8.268], [9.131, 0.048, 6.175], [4.838, 4.919, 9.446], [3.899, 6.18, 7.332], [5.925, 3.397, 11.847], [9.299, 10.493, 7.804], [7.278, 2.57, 11.521], [5.966, 7.707, 13.224], [7.004, 8.891, 11.087], [9.624, 7.906, 7.891], [0.907, 10.429, 11.047], [3.839, 9.877, 13.532], [7.366, 10.296, 11.832], [4.426, 10.07, 10.93], [0.422, 7.996, 5.526], [2.135, 0.576, 10.222], [6.492, 6.249, 11.098], [5.207, 6.351, 10.124], [3.931, 3.467, 7.436], [6.352, 2.299, 7.536], [4.395, 0.877, 6.625], [0.125, 0.099, 5.468], [2.744, 9.601, 5.675], [6.152, 0.171, 12.86], [2.851, 6.181, 11.979], [9.46, 7.758, 6.255], [10.469, 8.231, 13.961], [7.792, 2.586, 6.882], [8.871, 6.288, 6.035], [6.348, 6.707, 15.662], [7.357, 1.079, 10.834], [7.91, 8.629, 14.758], [8.246, 1.367, 5.892], [4.584, 0.223, 12.409], [8.867, 2.793, 8.093], [1.759, 2.4, 13.612], [2.251, 5.004, 8.967], [7.91, 5.144, 8.417], [1.541, 8.498, 13.559], [3.472, 9.816, 8.448], [10.502, 9.588, 9.958], [2.902, 0.911, 17.832], [6.056, 5.792, 21.407], [1.936, 9.504, 25.711], [4.045, 7.877, 19.662], [1.232, 7.17, 20.458], [2.409, 4.694, 18.207], [6.581, 7.91, 20.332], [7.179, 6.005, 25.714], [3.519, 9.321, 21.992], [9.548, 6.02, 18.921], [2.251, 7.753, 23.894], [9.994, 9.508, 25.662], [9.99, 6.013, 25.669], [7.565, 4.33, 19.551], [4.034, 2.49, 21.941], [6.031, 0.756, 25.283], [4.781, 4.263, 23.701], [8.623, 6.009, 24.192], [1.348, 9.736, 18.611], [5.029, 7.655, 21.611], [4.781, 0.756, 23.696], [7.506, 4.258, 23.898], [4.963, 8.017, 17.793], [7.505, 0.757, 23.898], [3.631, 6.184, 22.071], [4.737, 6.016, 25.659], [8.898, 6.245, 21.93], [4.903, 4.09, 19.465], [6.035, 4.257, 25.286], [4.658, 0.599, 21.506], [7.505, 7.758, 23.901], [7.789, 6.321, 20.264], [2.254, 0.756, 23.894], [10.033, 0.757, 23.708], [9.993, 2.507, 25.663], [7.18, 9.508, 25.714], [2.251, 4.26, 23.889], [3.369, 9.505, 24.178], [4.738, 9.508, 25.651], [10.207, 0.71, 21.687], [2.415, 9.027, 20.212], [0.788, 0.755, 25.289], [10.032, 4.26, 23.709], [6.03, 7.757, 25.287], [10.536, 3.861, 20.233], [0.789, 4.256, 25.29], [10.196, 0.576, 16.848], [0.786, 7.754, 25.292], [8.946, 8.162, 20.078], [1.935, 6.002, 25.712], [8.839, 9.588, 22.098], [1.936, 2.509, 25.705], [7.564, 1.873, 18.149], [1.271, 1.892, 21.853], [8.773, 2.745, 19.496], [3.371, 6.007, 24.181], [8.621, 9.507, 24.19], [4.738, 2.508, 25.65], [1.039, 5.452, 19.396], [7.179, 2.507, 25.71], [6.27, 1.022, 20.299], [9.364, 0.328, 19.606], [8.623, 2.507, 24.189], [10.155, 7.867, 21.608], [3.37, 2.509, 24.176], [0.872, 9.534, 21.439], [8.807, 2.101, 21.471], [10.033, 7.754, 23.708], [3.806, 6.709, 16.901], [4.438, 4.446, 21.411], [7.456, 9.654, 20.484], [4.78, 7.756, 23.698], [6.367, 6.409, 18.416], [8.088, 3.558, 10.562], [10.422, 2.294, 16.635], [9.567, 2.636, 15.197], [3.648, 9.775, 15.299], [4.442, 3.305, 12.738], [1.698, 1.93, 19.112], [1.557, 2.91, 20.511], [10.166, 10.008, 18.201], [7.438, 5.356, 15.784], [9.411, 8.606, 17.456], [2.099, 8.955, 15.034], [2.324, 4.619, 15.321], [1.034, 6.588, 17.372], [6.033, 9.602, 21.912], [9.019, 6.006, 16.176], [6.148, 4.655, 18.436], [3.645, 9.53, 17.259], [2.441, 4.397, 20.742], [8.928, 3.426, 13.818], [9.795, 6.914, 17.411], [6.141, 0.968, 18.476], [7.784, 4.684, 14.225], [2.705, 2.785, 15.043], [9.869, 3.284, 17.9], [6.612, 4.187, 16.811], [2.486, 5.596, 16.729], [3.329, 0.987, 15.701], [3.555, 0.186, 19.838], [4.371, 3.136, 14.486], [6.372, 9.697, 18.448], [1.694, 2.395, 16.534], [3.951, 1.708, 12.202], [7.977, 2.285, 12.954], [2.418, 7.176, 13.18], [4.706, 1.705, 17.906]]}, "run_times": ["melt and quench of 2 cells with the learned potential PET-MAD, 64 runs (180 atoms): 3,212 to 9,440 s each on 4 vCPUs (AMD EPYC, Intel Xeon).", "r²SCAN relaxation, 128 runs (180 atoms): 86 to 940 s each on 16 vCPUs (AMD EPYC, Intel Xeon).", "HSE06 single point, 4 runs (180 atoms): 495 to 1,134 s each on 16 vCPUs (AMD EPYC)."]}